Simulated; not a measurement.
{"title": "H₂O breaking the Si–N back bond (to *N) of (*N)₂(*NH)Si(OH), with NH₃ as the proton's relay, on β-Si₃N₄(0001) with 6.0 NH₂ and 6.0 NH per nm²", "sort": "cleavage of a back bond", "process": "chemical etching, by neutral molecules or atoms in a vacuum, with no ions, light or solvent", "equation": "(*N)₂(*NH)Si(OH) + H₂O(g) + NH₃(g) → (*N)(*NH)Si(OH)₂ + *NH + NH₃(g)", "notation": "A star marks an atom that is bound to the rest of the solid, a dot a dangling bond, and (g) one molecule or atom in the gas.", "surface": "β-Si₃N₄(0001) with 6.0 NH₂ and 6.0 NH per nm². On the reacting Si atom, OH took the place of NH₂.", "molecules": ["H₂O, water", "NH₃, ammonia"], "series": [{"series": "A molecule breaks one of a surface atom's bonds (the etchant: H₂O; the surface: β-Si₃N₄(0001) with 6.0 NH₂ and 6.0 NH per nm²; the site: 1; the bond: to *N (a back bond); the atom's end groups: (OH); the atom's bonds to the solid: 3)", "what_changes": "the proton's relay", "here": "NH₃"}, {"series": "A molecule breaks one of a surface atom's bonds (the etchant: H₂O; the proton's relay: NH₃; the surface: β-Si₃N₄(0001) with 6.0 NH₂ and 6.0 NH per nm²; the site: 1; the atom's end groups: (OH); the atom's bonds to the solid: 3; the kind of bond: one to the solid)", "what_changes": "the bond", "here": "to *N (a back bond)"}, {"series": "A molecule breaks one of a surface atom's bonds (the etchant: H₂O; the proton's relay: NH₃; the atom's end groups: (OH); the atom's bonds to the solid: 3; the kind of bond: one to the solid)", "what_changes": "the surface and its site, and where an atom has unlike bonds the one that breaks", "here": "β-Si₃N₄(0001) with 6.0 NH₂ and 6.0 NH per nm²; site 1; (*N)₂(*NH)Si(OH); bond to *N (a back bond)"}, {"series": "A molecule breaks one of a surface atom's bonds (the etchant: H₂O; the proton's relay: NH₃; the surface: β-Si₃N₄(0001) with 6.0 NH₂ and 6.0 NH per nm²; the site: 1; the atom's end groups at first: (OH); the kind of bond: one to the solid; the earlier steps' gas: H₂O)", "what_changes": "the number of earlier steps on that atom, and where an atom has unlike bonds the one that breaks", "here": "0, (*N)₂(*NH)Si(OH), bond to *N (a back bond)"}], "method": {"slab": "The slab was cut from the bulk crystal, with five atomic planes. Its lowest layers are held at the bulk's places, and their cut bonds are capped with H. Its top was annealed with the learned potential PET-MAD-S 1.6, and r²SCAN+rVV10 then chose among several forms. For this record DFT relaxed all but the 60 held atoms of the slab's 158 (Si₄₅N₆₈H₄₄O), in a periodic cell of 13.16 by 13.16 Å at 120° (1.50 nm²) that is 25 Å high. The cell's sides and the held atoms' places were set beforehand, with our DFT code, another plane-wave PAW code.", "dft": "Plane-wave PAW DFT in VASP 6.6.1, with a cutoff of 500 eV, the Γ point alone, Gaussian smearing of 0.01 eV and a dipole correction. Each gas is one molecule in a box, at the same cutoff. The PAW datasets are VASP's H_GW, N_GW_new, O_GW_new and Si, whose projectors are applied in real space on slabs. Structures were converged on r²SCAN+rVV10's own forces, to 0.03 eV/Å unless a doubt says otherwise, by our optimiser, in which a learned potential only chooses the next point. Each energy is then a single point from a fresh start, with its total moment held at a whole number. Where a closed shell on a slab had orbitals that polarise easily, or a narrow gap, a start with opposed moments was tried too, and a triplet if that won, if the gap was narrow or, in r²SCAN+rVV10, if one atom had filled and empty levels close together. A molecule with a small gap was tried at other total moments. Other methods began from r²SCAN+rVV10's moments, and on a slab kept an open shell's total. The lowest state is given, and that search can miss a lower one. The values in HSE06-D3(BJ), rev-vdW-DF2 and RPBE are such single points on r²SCAN+rVV10's structures, and not those methods' own minima or saddles. RPBE has no dispersion term, so can put a state that dispersion binds, as it does a large adsorbed molecule, far too high. Short launches in RPBE start each run, seed its spins, and print the charges of r²SCAN+rVV10's orbitals, which they then hold still. Their energies and forces, of which VASP can warn, aren't used. HSE06's exact exchange is on VASP's coarser grid (PRECFOCK = Fast), which by an estimate puts about 1% of such cases off by 0.02 to 0.05 eV, or over 10% of a small value.", "search": "Paths were searched with the potential PET-MAD (PET-MAD-S 1.6, learned from r²SCAN without spin), with D3(BJ) added. From 2 choices of reacting atoms it relaxed 201 poses with the bonds half made, tried to climb from 12 of them to saddles, and drove the bonds from 16 other starts, and found 8 paths, repeats included. 4 of the lowest paths were then tried in DFT. The record gives one that runs downhill from the gas if there is one, and otherwise the lowest, preferring those without side reactions. Each saddle has a negative curvature in DFT, and was followed down on both sides. A lower path, or another reaction altogether, may exist. Any barrier between the gas and the path's start wasn't searched for in DFT. Beside those counts, a second search from 27 new starts, with another learned potential, offered DFT one further path. The lowest product was also sought by a second search, from new starts. Adsorbed forms were then sought again, by 236 relaxations on PET-MAD, this time also keeping those in which a proton passes to a base. DFT relaxed none of the new forms.", "clusters": "A value “on a cluster” is the slab's in HSE06-D3(BJ), plus the named method's less HSE06-D3(BJ)'s on H16N4O2Si3, which is cut from each structure around the reacting atoms, with H on its 9 cut bonds. A gas is its own cluster. Those runs are PySCF's, all-electron and scalar-relativistic (X2C), with density fitting and no counterpoise correction. The functionals are in x2c-TZVPPall with added diffuse functions, and the VV10 and rVV10 terms are evaluated on densities that were converged without them. CCSD(T) is on restricted Hartree–Fock orbitals in x2c-TZVPPall, with a frozen core, and without the empty natural orbitals that MP2 and HSE06 hardly fill. MP2 adds those orbitals and the step to x2c-QZVPPall with diffuse functions, without extrapolating. Whatever the cluster leaves out, such as most of a molecule's binding by dispersion, stays the hybrid's. As a test of the cut, the change from r²SCAN+rVV10 to HSE06-D3(BJ) in the barrier differs by 0.01 eV between cluster and slab, or 0% of that value. In six steps of deposition, ωB97M-V's values on a cluster lay a mean 0.07 eV (6%) from its values on the whole slab in our DFT code, mostly binding more, and 0.19 eV (25%) for one adsorption.", "zero_point_terms": "They are harmonic, from the vibrations of 16 atoms at and around the reacting bonds, with all the others held. DFT's are from central differences of 0.03 Å, which soften the turning of an X–H, so that a free H₂'s or HF's reads up to about 200i cm⁻¹. "}, "known_errors": ["Where 17 saddles from the same search were set against experiments, mostly for small molecules on silicon and metals, r²SCAN+rVV10's energy from the gas was off by 0.38 eV on average (70% of their mean size), and too low in 16. On those molecules ωB97M-V (7%) and CCSD(T) (5%) met our marks. The highest step of one atom's removal didn't predict the measured activation energies of eight whole etches of Si and SiO₂, and missed our mark. Three of those, all by halogens or their atoms, had a stage for which no path to a stable product was found, and the other five were off by 0.8 eV on average (about 80%). These checks, and any counts of repeated searches, are from calculations in our DFT code, another code. The quickest 26 of 28 steps that were searched afresh in both codes had the same sort of outcome, though in one a search found only a part of the path. Their r²SCAN+rVV10 barriers and other energies differed by a mean 0.018 eV (under 2%), and by at most 0.05 eV but for two reaction energies (0.13 and 0.28 eV), whose searches probably found different products. The other 2 weren't compared.", "In a random 44 steps with a whole barrier, a harder search from another seed moved that by a mean 0.04 eV (3%), and lowered no highest saddle by over 0.05 eV, but in two it found only a barrier 0.3 or 0.5 eV (5 or 48%) higher. Of eight with a partial or stray path, it lowered one by 1.05 eV (75% of those barriers' mean). Of 11 with no barrier, it gave a saddle in one. ", "Energies are electronic ones, extrapolated to no smearing, with no zero-point, thermal or entropy terms and no spin–orbit coupling. They hold for this slab and coverage, and the slab's size wasn't varied for this case.", "A lower adsorbed form may still lie nearby. "], "doubts": ["The crystal's own narrow channels run straight through the slab, to its held back."], "reacting_bonds": {"mechanism_searched": "The reacting Si atom gains OH, and the N atom from which it parts gains H. The proton goes by way of NH₃, which takes it and gives up one of its own.", "site_and_mechanism": "by a relay", "bonds_to_form": ["Si85–O159", "N162–H160", "N94–H163"], "bonds_to_break": ["O159–H160", "N162–H163", "Si85–N94"]}, "outcome": "Two saddles were found on the path.", "values": [{"quantity": "barrier", "definition": "The energy of saddle 2 less that of the adsorbed complex. It's the path's largest rise from a minimum to a later saddle. The path itself starts 0.07 eV above the latter, and no barrier between those two was calculated. Each method takes its own largest such value, among the sound states that it calculated, so in CCSD(T) on a cluster, HSE06-D3(BJ), RPBE and ωB97M-V on a cluster it's from the adsorbed complex to saddle 1.", "eV": {"r²SCAN+rVV10": 2.28, "CCSD(T) on a cluster": 2.47, "HSE06-D3(BJ)": 2.39, "rev-vdW-DF2": 2.27, "RPBE": 2.69, "ωB97M-V on a cluster": 2.42}, "agreement": "The slab's 3 methods with dispersion span 0.12 eV, or 5% of r²SCAN+rVV10's value.", "zero_point_term_to_add_eV": {"r²SCAN+rVV10": 0.01}}, {"quantity": "saddle's energy from the gas", "definition": "The energy of saddle 2 less that of the reactants apart. It's negative where the saddle lies below the gas's level. Each method takes its own largest such value, among the sound states that it calculated, so in CCSD(T) on a cluster, HSE06-D3(BJ), RPBE and ωB97M-V on a cluster it's from the reactants apart to saddle 1.", "eV": {"r²SCAN+rVV10": 1.32, "CCSD(T) on a cluster": 1.62, "HSE06-D3(BJ)": 1.47, "rev-vdW-DF2": 1.36, "RPBE": 2.32, "ωB97M-V on a cluster": 1.55}, "agreement": "The slab's 3 methods with dispersion agree on the sign, and span 0.15 eV, or 11% of r²SCAN+rVV10's value. RPBE, without dispersion, has the same sign as r²SCAN+rVV10.", "zero_point_term_to_add_eV": {"r²SCAN+rVV10": 0.17}}, {"quantity": "reverse barrier", "definition": "The energy of saddle 2 less that of the path's end. It's the largest such rise on the way back from the path's end. Each method takes its own largest such value, among the sound states that it calculated, so in CCSD(T) on a cluster, HSE06-D3(BJ), RPBE and ωB97M-V on a cluster it's from the path's end to saddle 1.", "eV": {"r²SCAN+rVV10": 0.74, "CCSD(T) on a cluster": 0.91, "HSE06-D3(BJ)": 0.78, "rev-vdW-DF2": 0.61, "RPBE": 0.6, "ωB97M-V on a cluster": 0.9}, "agreement": "The slab's 3 methods with dispersion span 0.17 eV, or 23% of r²SCAN+rVV10's value.", "zero_point_term_to_add_eV": {"r²SCAN+rVV10": -0.01}}, {"quantity": "largest rise", "definition": "Each method's own largest rise from one state to a later one, between the reactants and the products, among the states that it calculated. In r²SCAN+rVV10 it's from the adsorbed complex to saddle 2.", "eV": {"r²SCAN+rVV10": 2.28, "CCSD(T) on a cluster": 2.47, "HSE06-D3(BJ)": 2.39, "rev-vdW-DF2": 2.27, "RPBE": 2.69, "ωB97M-V on a cluster": 2.42}, "agreement": "The slab's 3 methods with dispersion span 0.12 eV, or 5% of r²SCAN+rVV10's value.", "zero_point_term_to_add_eV": {"r²SCAN+rVV10": 0.01}}, {"quantity": "adsorption energy", "definition": "The energy of the adsorbed complex less that of the reactants apart. It's negative where the gas binds, before it reacts. Only places near the reacting sites were searched.", "eV": {"r²SCAN+rVV10": -0.96, "CCSD(T) on a cluster": -0.85, "HSE06-D3(BJ)": -0.93, "rev-vdW-DF2": -0.91, "RPBE": -0.36, "ωB97M-V on a cluster": -0.87}, "agreement": "The slab's 3 methods with dispersion agree on the sign, and span 0.05 eV, or 5% of r²SCAN+rVV10's value. RPBE, without dispersion, has the same sign as r²SCAN+rVV10.", "zero_point_term_to_add_eV": {"r²SCAN+rVV10": 0.16}}, {"quantity": "reaction energy", "definition": "The energy of the products apart less that of the reactants apart. It's negative where the step releases energy. The surface after was relaxed from this path's end, and may not be in its lowest form.", "eV": {"r²SCAN+rVV10": 0.88, "CCSD(T) on a cluster": 1.02, "HSE06-D3(BJ)": 1.0, "rev-vdW-DF2": 1.03, "RPBE": 1.78, "ωB97M-V on a cluster": 0.96}, "agreement": "The slab's 3 methods with dispersion agree on the sign, and span 0.15 eV, or 17% of r²SCAN+rVV10's value. RPBE, without dispersion, has the same sign as r²SCAN+rVV10.", "zero_point_term_to_add_eV": {"r²SCAN+rVV10": 0.12}}, {"quantity": "reaction energy to the lowest product found", "definition": "The same equation's energy, to the lowest product of a separate search over sites and conformers, which a learned potential proposed and DFT relaxed. No path to that product was calculated. This case's series take this value. Its route or site: by a relay. In it N79 is bonded to H163, Si43 and Si67; Si85 is bonded to O159, O157, N99 and N94; O159 is bonded to H161 and Si85; H163 is bonded to N79.", "eV": {"r²SCAN+rVV10": 0.03, "HSE06-D3(BJ)": 0.2, "rev-vdW-DF2": 0.14, "RPBE": 0.53}, "agreement": "The slab's 3 methods with dispersion agree on the sign, and span 0.17 eV."}, {"quantity": "reaction energy before anything leaves", "definition": "The energy of the path's end less that of the reactants apart.", "eV": {"r²SCAN+rVV10": 0.58, "CCSD(T) on a cluster": 0.72, "HSE06-D3(BJ)": 0.69, "rev-vdW-DF2": 0.75, "RPBE": 1.72, "ωB97M-V on a cluster": 0.65}, "agreement": "The slab's 3 methods with dispersion agree on the sign, and span 0.17 eV, or 29% of r²SCAN+rVV10's value. RPBE, without dispersion, has the same sign as r²SCAN+rVV10.", "zero_point_term_to_add_eV": {"r²SCAN+rVV10": 0.18}}, {"quantity": "desorption energy of what leaves", "definition": "The energy of the products apart less that of the path's end. It includes the surface's relaxation afterwards, and no barrier to it was searched for. In r²SCAN+rVV10 its surface after the step lies 0.85 eV above the lowest product found, so a better way to the gas may need up to that much less.", "eV": {"r²SCAN+rVV10": 0.3, "CCSD(T) on a cluster": 0.3, "HSE06-D3(BJ)": 0.31, "rev-vdW-DF2": 0.28, "RPBE": 0.06, "ωB97M-V on a cluster": 0.31}, "agreement": "The slab's 3 methods with dispersion agree on the sign, and span 0.03 eV, or 10% of r²SCAN+rVV10's value. RPBE, without dispersion, has the same sign as r²SCAN+rVV10.", "zero_point_term_to_add_eV": {"r²SCAN+rVV10": -0.06}}], "rate_constants": {"about": "log₁₀ of rates in s⁻¹ over one saddle at one site, by harmonic transition-state theory. Each takes its method's energies, and r²SCAN+rVV10's quantum vibrations of the atoms that the zero-point terms cover, with those under 50 cm⁻¹ raised to that. The spread is that of the methods with dispersion. It isn't the whole error, since tunnelling, other paths, anharmonic motion and the other atoms' entropy are left out. None is given where a barrier is too low for the theory, or from a molecule that the method binds by under 3kT. They haven't been checked against measurements, and aren't rates of growth or etching.", "tables": [{"of": "From the adsorbed complex over saddle 2. The molecule can desorb instead, so this doesn't rank gases by how readily they react. In CCSD(T) on a cluster, RPBE and ωB97M-V on a cluster another of the path's rises is larger, so there the step can be slower than this.", "rates": [{"celsius": 25, "log10_per_second": {"r²SCAN+rVV10": -27.0, "CCSD(T) on a cluster": -28.4, "HSE06-D3(BJ)": -28.6, "rev-vdW-DF2": -26.8, "RPBE": -32.7, "ωB97M-V on a cluster": -27.6}, "spread_in_decades": 1.8}, {"celsius": 250, "log10_per_second": {"r²SCAN+rVV10": -10.5, "CCSD(T) on a cluster": -11.3, "HSE06-D3(BJ)": -11.4, "rev-vdW-DF2": -10.4, "RPBE": -13.7, "ωB97M-V on a cluster": -10.8}, "spread_in_decades": 1.0}, {"celsius": 600, "log10_per_second": {"r²SCAN+rVV10": -1.7, "CCSD(T) on a cluster": -2.2, "HSE06-D3(BJ)": -2.2, "rev-vdW-DF2": -1.6, "RPBE": null, "ωB97M-V on a cluster": -1.9}, "spread_in_decades": 0.6}]}, {"of": "Backwards from the path's end over saddle 2. The molecule can desorb instead, so this doesn't rank gases by how readily they react. In CCSD(T) on a cluster and ωB97M-V on a cluster another of the path's rises is larger, so there the step can be slower than this.", "rates": [{"celsius": 25, "log10_per_second": {"r²SCAN+rVV10": -0.1, "CCSD(T) on a cluster": -1.1, "HSE06-D3(BJ)": -0.4, "rev-vdW-DF2": 2.0, "RPBE": null, "ωB97M-V on a cluster": -1.0}, "spread_in_decades": 3.1}, {"celsius": 250, "log10_per_second": {"r²SCAN+rVV10": 5.2, "CCSD(T) on a cluster": 4.6, "HSE06-D3(BJ)": 5.0, "rev-vdW-DF2": 6.4, "RPBE": null, "ωB97M-V on a cluster": 4.7}, "spread_in_decades": 1.8}, {"celsius": 600, "log10_per_second": {"r²SCAN+rVV10": 8.0, "CCSD(T) on a cluster": 7.6, "HSE06-D3(BJ)": 7.9, "rev-vdW-DF2": 8.7, "RPBE": null, "ωB97M-V on a cluster": 7.7}, "spread_in_decades": 1.1}]}]}, "notes": ["Where two minima follow each other on the path, the saddle between them wasn't located. They can differ in conformation or in bonding."], "states": {"about": "All of these are r²SCAN+rVV10's, unless a key names another method. An atom's number is its place in the cell, and a bonded neighbour is any atom within about 1.3 times the sum of the covalent radii, which at a saddle can be a mere contact. Energies count from the surface before the step, with any arriving gas far away. An imaginary wavenumber is from DFT's curvature along a direction that the optimiser's model gave, so its size is roughly a lower limit. Stiff vibrations are the harmonic ones above 1300 cm⁻¹, of the atoms around the reacting bonds alone. A slab's gap and edges are those of the whole thin slab at its k-points, surface states and underside included, so they aren't the material's own. Where a molecule has no bound empty level, its LUMO is a state of its box. The dipole is the whole cell's, and is positive where its positive end is on top. Bader's charges are from VASP's smooth valence density, in basins that critic2 found, and in tests lay up to 0.23 e from those of our DFT code (about 6% of Si's, and 10% of H's). ", "in_order": [{"state": "the surface before the step", "is": "a minimum", "lengths_Å": {"Si85–N94": 1.72}, "stiff_vibrations_per_cm": [3390, 3432], "bonded_neighbours_Å": {"Si85": "O157 1.64, N99 1.71, N94 1.72, N79 1.74", "N94": "Si85 1.72, Si88 1.72, Si91 1.73"}, "bader_charges_e": {"Si85": 3.13, "N94": -2.32}, "gap_eV": {"r²SCAN+rVV10": 3.91, "HSE06-D3(BJ)": 4.39}, "band_edges_from_the_vacuum_eV": {"r²SCAN+rVV10": {"highest_filled": -4.49, "lowest_empty": -0.58}, "HSE06-D3(BJ)": {"highest_filled": -5.08, "lowest_empty": -0.69}}, "dipole_e_Å": 0.55}, {"state": "the first arriving gas", "is": "a molecule of H₂O", "lengths_Å": {"O159–H160": 0.96}, "stiff_vibrations_per_cm": [1629, 3778, 3882], "bonded_neighbours_Å": {"O159": "H160 0.96, H161 0.96", "H160": "O159 0.96"}, "bader_charges_e": {"O159": -1.25, "H160": 0.62}, "homo_lumo_gap_eV": {"r²SCAN+rVV10": 7.19, "HSE06-D3(BJ)": 7.95}}, {"state": "the second arriving gas", "is": "a molecule of NH₃", "lengths_Å": {"N162–H163": 1.01}, "stiff_vibrations_per_cm": [1663, 1665, 3449, 3570, 3574], "bonded_neighbours_Å": {"N162": "H164 1.01, H163 1.01, H165 1.01", "H163": "N162 1.01"}, "bader_charges_e": {"N162": -1.23, "H163": 0.41}, "homo_lumo_gap_eV": {"r²SCAN+rVV10": 6.21, "HSE06-D3(BJ)": 6.75}}, {"state": "the adsorbed complex", "is": "a minimum off the path, the lowest that was found with the gas whole, which may lie at another site", "energy_eV": -0.96, "lengths_Å": {"N162–H160": 1.76, "O159–H160": 1.0, "N162–H163": 1.02, "H163–O157": 2.0, "O159–H143": 2.08}, "bonded_neighbours_Å": {"H143": "N139 1.02", "O157": "H158 0.99, Si85 1.65", "O159": "H161 0.96, H160 1.00", "H160": "O159 1.00", "N162": "H164 1.01, H165 1.02, H163 1.02", "H163": "N162 1.02"}, "bader_charges_e": {"H143": 0.49, "O157": -1.5, "O159": -1.33, "H160": 0.67, "N162": -1.28, "H163": 0.48, "sum over the atoms from the gas": 0.0}, "gap_eV": {"r²SCAN+rVV10": 3.78, "HSE06-D3(BJ)": 4.19}, "dipole_e_Å": 0.69}, {"state": "the path's start", "is": "a minimum", "energy_eV": -0.89, "lengths_Å": {"Si85–O159": 3.38, "N162–H160": 1.9, "N94–H163": 3.44, "O159–H160": 0.98, "N162–H163": 1.02, "Si85–N94": 1.71}}, {"state": "saddle 1", "is": "a saddle", "energy_eV": 1.26, "lengths_Å": {"Si85–O159": 1.88, "N162–H160": 1.02, "N94–H163": 1.3, "O159–H160": 2.05, "N162–H163": 1.33, "Si85–N94": 1.84}, "angles_deg": {"H160–O159–Si85": 111, "N94–Si85–O159": 98, "O159–H160–N162": 124, "H163–N162–H160": 102, "N162–H163–N94": 178, "Si85–N94–H163": 100}, "imaginary_wavenumber_per_cm": 837, "bonded_neighbours_Å": {"Si85": "O157 1.71, O159 1.88, N99 1.72, N94 1.84, N79 1.92", "N94": "H163 1.30, Si91 1.79, Si88 1.79, Si85 1.84", "O159": "H161 0.96, Si85 1.88", "H160": "N162 1.02", "N162": "H164 1.01, H165 1.01, H160 1.02, H163 1.33", "H163": "N94 1.30, N162 1.33"}, "bader_charges_e": {"Si85": 3.13, "N94": -2.18, "O159": -1.42, "H160": 0.5, "N162": -1.3, "H163": 0.51}, "gap_eV": {"r²SCAN+rVV10": 3.6, "HSE06-D3(BJ)": 4.1}, "dipole_e_Å": 0.81}, {"state": "intermediate 1", "is": "a minimum", "energy_eV": 0.8, "lengths_Å": {"Si85–O159": 1.89, "N162–H160": 1.02, "N94–H163": 1.03, "O159–H160": 2.2, "N162–H163": 2.43, "Si85–N94": 1.87}}, {"state": "intermediate 2", "is": "a minimum", "energy_eV": 0.8, "lengths_Å": {"Si85–O159": 1.85, "N162–H160": 1.02, "N94–H163": 1.03, "O159–H160": 3.12, "N162–H163": 2.47, "Si85–N94": 1.87}}, {"state": "saddle 2", "is": "a saddle", "energy_eV": 1.32, "lengths_Å": {"Si85–O159": 1.8, "N162–H160": 1.02, "N94–H163": 1.04, "O159–H160": 3.3, "N162–H163": 2.98, "Si85–N94": 2.04}, "angles_deg": {"H160–O159–Si85": 126, "N94–Si85–O159": 75, "O159–H160–N162": 100, "H163–N162–H160": 62, "N162–H163–N94": 142, "Si85–N94–H163": 88}, "bonded_neighbours_Å": {"Si85": "O157 1.67, O159 1.80, N99 1.70, N79 1.91, N94 2.04", "N94": "H163 1.04, Si88 1.78, Si91 1.79, Si85 2.04", "O159": "H161 0.96, Si85 1.80", "H160": "N162 1.02", "N162": "H164 1.01, H165 1.01, H160 1.02", "H163": "N94 1.04"}, "bader_charges_e": {"Si85": 3.11, "N94": -2.06, "O159": -1.42, "H160": 0.48, "N162": -1.31, "H163": 0.51}, "gap_eV": {"r²SCAN+rVV10": 3.82, "HSE06-D3(BJ)": 4.31}, "dipole_e_Å": 0.59}, {"state": "the path's end", "is": "a minimum", "energy_eV": 0.58, "lengths_Å": {"Si85–O159": 1.68, "N162–H160": 1.03, "N94–H163": 1.01, "O159–H160": 4.46, "N162–H163": 3.47, "Si85–N94": 2.96}, "bonded_neighbours_Å": {"Si85": "O157 1.64, O159 1.68, N99 1.71, N79 1.73", "N94": "H163 1.01, Si91 1.69, Si88 1.70", "O159": "H161 0.96, Si85 1.68", "H160": "N162 1.03", "N162": "H165 1.01, H164 1.02, H160 1.03", "H163": "N94 1.01"}, "bader_charges_e": {"Si85": 3.15, "N94": -2.01, "O159": -1.44, "H160": 0.47, "N162": -1.29, "H163": 0.47}, "gap_eV": {"r²SCAN+rVV10": 3.67, "HSE06-D3(BJ)": 4.17}, "dipole_e_Å": 0.71}, {"state": "the surface after the step", "is": "a minimum", "lengths_Å": {"Si85–O159": 1.68, "N94–H163": 1.01, "Si85–N94": 3.05}, "stiff_vibrations_per_cm": [3424, 3463, 3521, 3816], "bonded_neighbours_Å": {"Si85": "O157 1.63, O159 1.68, N99 1.69, N79 1.73", "N94": "H163 1.01, Si91 1.70, Si88 1.71", "O159": "H161 0.96, Si85 1.68", "H163": "N94 1.01"}, "bader_charges_e": {"Si85": 3.15, "N94": -2.02, "O159": -1.45, "H163": 0.48}, "gap_eV": {"r²SCAN+rVV10": 3.68, "HSE06-D3(BJ)": 4.12}, "band_edges_from_the_vacuum_eV": {"r²SCAN+rVV10": {"highest_filled": -4.24, "lowest_empty": -0.56}, "HSE06-D3(BJ)": {"highest_filled": -4.86, "lowest_empty": -0.74}}, "dipole_e_Å": 0.76}, {"state": "the leaving gas", "is": "a molecule of NH₃", "lengths_Å": {"N162–H160": 1.01}, "stiff_vibrations_per_cm": [1665, 1666, 3451, 3572, 3575], "bonded_neighbours_Å": {"H160": "N162 1.01", "N162": "H164 1.01, H160 1.01, H165 1.01"}, "bader_charges_e": {"H160": 0.41, "N162": -1.24}, "homo_lumo_gap_eV": {"r²SCAN+rVV10": 6.21, "HSE06-D3(BJ)": 6.75}}]}, "structures": {"about": "Positions in Å of the reacting groups and the atoms that hold them, with the vacuum along +z. The minima and saddles are r²SCAN+rVV10's. The slab is periodic in its plane, so two bonded atoms may be printed a cell apart.", "the path's start": "N79 1.96 1.38 11.53; Si85 1.54 2.21 12.99; Si88 3.89 4.01 13.04; Si91 1.14 5.16 13.04; N94 2.19 3.79 13.17; N99 -0.15 2.39 12.93; O157 2.01 1.32 14.29; O159 0.15 2.46 16.06; H160 0.72 3.03 16.63; H161 0.82 1.92 15.59; N162 2.07 4.31 17.01; H163 2.90 3.95 16.53; H164 1.68 5.04 16.41; H165 2.38 4.74 17.88", "saddle 1": "N79 1.90 1.39 11.65; Si85 1.44 2.13 13.37; Si88 3.95 4.01 13.03; Si91 1.12 5.15 13.04; N94 2.22 3.79 13.42; N99 -0.17 2.49 12.85; O157 2.59 1.19 14.19; O159 0.62 2.19 15.05; H160 1.65 3.41 16.33; H161 1.15 1.59 15.59; N162 2.35 4.09 16.03; H163 2.30 3.96 14.71; H164 2.07 5.02 16.30; H165 3.29 3.87 16.35", "saddle 2": "N79 1.87 1.36 11.70; Si85 1.25 2.02 13.38; Si88 3.97 4.02 13.01; Si91 1.11 5.19 13.00; N94 2.22 3.81 13.25; N99 -0.26 2.64 12.91; O157 0.96 0.56 14.12; O159 1.37 2.62 15.07; H160 1.66 5.76 16.03; H161 1.24 1.85 15.63; N162 2.51 5.70 16.60; H163 2.23 3.83 14.28; H164 2.62 6.57 17.10; H165 2.34 4.97 17.28", "the path's end": "N79 1.82 1.21 11.58; Si85 1.05 1.35 13.12; Si88 3.98 4.07 13.06; Si91 1.15 5.24 13.06; N94 2.30 4.03 13.34; N99 -0.13 2.57 12.91; O157 0.08 0.24 13.84; O159 2.19 1.56 14.34; H160 1.74 5.68 16.00; H161 2.02 0.92 15.05; N162 2.55 5.72 16.62; H163 2.09 3.39 14.10; H164 2.79 6.70 16.74; H165 2.25 5.39 17.53"}, "run_times": ["relaxations with the learned potential PET-MAD and D3(BJ) (158 atoms): 111 s on 8 vCPUs (AMD EPYC).", "search for the lowest product with the learned potential PET-MAD and D3(BJ), 2 runs (161 to 165 atoms): 554 to 747 s each on 16 vCPUs (AMD EPYC, Intel Xeon).", "search for the step's paths with the learned potential PET-MAD and D3(BJ) (165 atoms): 12,662 s on 16 vCPUs (AMD EPYC).", "starts for a second search with the learned potential PET-MAD and D3(BJ) (165 atoms): 582 s on 8 vCPUs (AMD EPYC).", "searches for saddles and their ends with a learned potential, and not DFT (165 atoms): 209 s on one shared H100.", "single points on a second search's paths with the learned potential PET-MAD and D3(BJ) (165 atoms): 225 s on 4 vCPUs (AMD EPYC).", "first guesses at the step's saddles with the learned potential PET-MAD and D3(BJ) (161 atoms): 369 s on 16 vCPUs (Intel Xeon).", "relaxations with a learned potential, and not DFT (161 atoms): 69 s on one shared H100.", "checks of the proposed structures with the learned potential PET-MAD and D3(BJ) (161 atoms): 48 s on 8 vCPUs (Intel Xeon).", "search for adsorbed complexes with the learned potential PET-MAD and D3(BJ), 2 runs (165 atoms): 1,334 to 1,370 s each on 16 vCPUs (AMD EPYC).", "single points of a molecule or a capped cluster in HSE06-D3(BJ), ωB97M-V, r²SCAN+rVV10, in a triple-zeta basis, in PySCF, 9 runs (3 to 25 atoms): 9 to 236 s each on 8 vCPUs (AMD EPYC, Intel Xeon).", "CCSD(T) of a molecule or a capped cluster in a triple-zeta basis, with MP2 in a quadruple-zeta one, in PySCF, 6 runs (18 to 25 atoms): 212 to 3,057 s each on 16 vCPUs (AMD EPYC, Intel Xeon).", "CCSD(T) of a molecule or a capped cluster in a triple-zeta basis, with MP2 in a quadruple-zeta one, in PySCF, 3 runs (3 to 4 atoms): 6 to 10 s each on 8 vCPUs (AMD EPYC, Intel Xeon)."]}